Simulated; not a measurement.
{"formula": "GaF3", "space_group": "R-3c", "property": "phonon spectrum", "method": {"name": "harmonic phonons by finite displacements in r²SCAN", "program": "The DFT code for the forces and phonopy 4.13 for the interpolation, with our own scripts for the force constants and sums", "known_error": "In our tests of r²SCAN on insulators without moments, the highest optical frequency at Γ, without any longitudinal shift, was typically 1.3% from the measured one (91 crystals) and the entropy at 298 K 1.2% (62), with nine in ten within about 6 and 4%, but one soft polar mode was 30% too low."}, "notes": ["The force constants are from frozen waves at 8 distinct wavevectors, on a superlattice that is at least 14 Å across.", "The LO–TO splitting is from Born charges and ε∞ found by perturbation theory with r²SCAN.", "The optical frequencies at Γ are without the shift of the longitudinal modes.", "The sums over the modes are given whether or not the crystal survives to each temperature, and leave out anharmonicity and thermal expansion.", "An instability between the calculated wavevectors could be missed, as could a weak one to a uniform strain.", "The Debye temperature is that of a Debye spectrum with the same mean frequency, and can lie far from the usual one, which rests on the sound waves.", "The dispersion's lines are in the reciprocal axes of the conventional cell, and run from Γ up to the wave that doubles the primitive cell. A point with * is interpolated, which is least sure for the lowest branches, and can make a real mode imaginary. At ζ = 0 the longitudinal modes have their shift for that direction.", "Wavevectors q are in the reciprocal axes of the conventional cell.", "The remaining notes are on the crystal's structure and ground state.", "The gap of a halide in r²SCAN is typically 25 to 35% too narrow, by our tests."], "values": {"has_imaginary_modes": false, "highest_frequency_cm-1": 666, "optical_frequencies_at_gamma_cm-1": [147, 147, 188, 188, 217, 221, 221, 230, 237, 308, 337, 337, 362, 362, 370, 420, 420, 556, 570, 570, 663], "highest_longitudinal_frequency_at_gamma_cm-1": 666, "frequencies_at_zone_boundary_cm-1": {"q = (0, 1/2, 1)": [82, 84, 124, 153, 181, 188, 190, 210, 215, 220, 258, 258, 273, 277, 341, 380, 395, 422, 434, 553, 557, 563, 586, 629], "q = (1/2, 0, 1/2)": [118, 118, 137, 137, 172, 172, 193, 193, 242, 242, 269, 269, 309, 309, 326, 326, 374, 374, 502, 502, 507, 507, 659, 659], "q = (0, 0, 3/2)": [130, 130, 130, 130, 179, 179, 221, 221, 221, 221, 263, 263, 330, 330, 330, 330, 348, 348, 508, 508, 508, 508, 663, 663]}, "dispersion_cm-1": {"(ζ, 0, 0)": {"ζ = 0": [0, 0, 0, 147, 147, 189, 195, 217, 221, 230, 237, 264, 308, 337, 337, 362, 370, 410, 420, 420, 556, 570, 661, 663], "ζ = 3/8*": [89, 95, 125, 149, 160, 182, 188, 199, 231, 242, 253, 282, 288, 309, 336, 345, 363, 399, 452, 489, 528, 550, 649, 658], "ζ = 3/4": [81, 121, 134, 152, 168, 184, 194, 201, 227, 242, 245, 267, 301, 320, 324, 352, 364, 393, 464, 504, 510, 559, 647, 653], "ζ = 9/8*": [87, 100, 135, 148, 154, 194, 203, 208, 228, 232, 244, 279, 310, 318, 327, 349, 369, 372, 453, 491, 534, 550, 654, 659], "ζ = 3/2": [82, 84, 124, 153, 181, 188, 190, 210, 215, 220, 258, 258, 273, 277, 341, 380, 395, 422, 434, 553, 557, 563, 586, 629]}, "(ζ, ζ, 0)": {"ζ = 0": [0, 0, 0, 147, 147, 189, 195, 217, 221, 230, 237, 264, 308, 337, 337, 362, 370, 410, 420, 420, 556, 570, 661, 663], "ζ = 1/6*": [60, 93, 96, 150, 150, 188, 192, 204, 230, 239, 242, 282, 296, 323, 339, 343, 352, 408, 439, 467, 535, 563, 652, 660], "ζ = 1/4": [83, 124, 127, 155, 159, 179, 187, 190, 228, 248, 255, 281, 289, 313, 327, 331, 372, 410, 461, 502, 506, 560, 644, 653], "ζ = 1/3*": [103, 125, 128, 151, 171, 179, 184, 193, 226, 249, 254, 258, 290, 296, 326, 345, 392, 415, 471, 493, 531, 557, 636, 638], "ζ = 1/2": [82, 84, 124, 153, 181, 188, 190, 210, 215, 220, 258, 258, 273, 277, 341, 380, 395, 422, 434, 553, 557, 563, 586, 629]}, "(0, 0, ζ)": {"ζ = 0": [0, 0, 0, 147, 147, 189, 189, 221, 221, 230, 237, 308, 312, 337, 337, 362, 362, 370, 420, 420, 570, 570, 663, 666], "ζ = 3/8*": [36, 36, 56, 148, 148, 190, 190, 224, 224, 227, 237, 304, 316, 335, 335, 358, 358, 369, 429, 429, 565, 565, 663, 665], "ζ = 3/4*": [72, 72, 105, 150, 150, 195, 195, 218, 230, 230, 240, 294, 325, 329, 329, 349, 349, 366, 452, 452, 553, 553, 662, 664], "ζ = 9/8*": [104, 104, 145, 145, 146, 202, 206, 206, 230, 230, 248, 279, 326, 326, 337, 339, 339, 358, 480, 480, 533, 533, 663, 664], "ζ = 3/2": [130, 130, 130, 130, 179, 179, 221, 221, 221, 221, 263, 263, 330, 330, 330, 330, 348, 348, 508, 508, 508, 508, 663, 663]}}, "density_of_states": {"bin_width_cm-1": 40, "percent_of_modes": [0, 2, 6, 9, 12, 11, 9, 8, 8, 6, 4, 3, 4, 7, 1, 3, 5]}, "mean_frequency_cm-1": 316, "mean_frequency_by_element_cm-1": {"Ga": 261, "F": 334}, "debye_temperature_of_the_mean_frequency_K": 606, "widest_gap_cm-1": 16, "branch_groups": [{"branches": 22, "range_cm-1": [0, 570], "kinetic_energy_percent": {"F": 73, "Ga": 27}}, {"branches": 2, "range_cm-1": [586, 666], "kinetic_energy_percent": {"F": 92}}], "zero_point_energy_meV_per_atom": 58.7, "vibrational_free_energy_meV_per_atom": {"50 K": 59, "100 K": 57, "200 K": 48, "298 K": 30, "600 K": -61, "1000 K": -239}, "vibrational_entropy_J_per_K_mol_atoms": {"50 K": 1.0, "100 K": 4.7, "200 K": 13.4, "298 K": 20.8, "600 K": 36.3, "1000 K": 48.6}, "isochoric_heat_capacity_J_per_K_mol_atoms": {"50 K": 2.6, "100 K": 8.6, "200 K": 16.5, "298 K": 20.2, "600 K": 23.5, "1000 K": 24.4}, "isochoric_specific_heat_at_298_K_J_per_g_K": 0.637, "mean_on_site_force_constant_N_per_m": {"Ga": 362, "F": 156}, "rms_displacement_along_one_axis_at_298_K_Å": {"Ga": 0.07, "F": 0.097}, "rms_displacement_along_one_axis_at_0_K_Å": {"Ga": 0.036, "F": 0.06}, "rms_displacement_by_axis_at_298_K_Å": {"Ga": {"c": 0.068, "perpendicular to c": 0.071}, "F": {"c": 0.099, "perpendicular to c": 0.096}}}, "measured": ["Measured: heat capacity 89 J/(mol K) (298.15 K).", "Measured: heat capacity 89 J/(mol K), or 22.2 J/(K·mol of atoms) (298.15 K).", "Measured: heat capacity 88.8 J/(mol K).", "Measured: standard entropy 96 J/(mol K), or 24 J/(K·mol of atoms) (298.15 K).", "Measured: standard entropy 96 J/(mol K) (298.15 K).", "Measured: standard entropy 96 J/(mol K) (298 K)."], "structure": {"cell": {"a": 4.936, "c": 13.1}, "sites": [["Ga", "6b", 0, 0, 0], ["F", "18e", 0.3805, 0, 0.25]], "relaxed_in": "r²SCAN", "starting_structure": "a measured one from the Crystallography Open Database"}, "ground_state": {"method": "r²SCAN", "program": "dft", "energy_above_hull_meV_per_atom": 0, "magnetic_order": "none"}, "notes_on_the_results": {"notes": ["The zone's boundary is listed only where a wave doubles the cell. The softest mode there has 66% of its kinetic energy on Ga and 34% on F."]}, "run_times": {"this_property": ["r²SCAN single point, 24 runs: from 8 s (8 atoms, 128 k-points) to 21 s (16 atoms, 64 k-points) on 4 vCPUs (AMD EPYC), summing to 6.0 min.", "r²SCAN single point, 26 runs (32 atoms, 32 k-points): 10 to 22 s each on 16 vCPUs, summing to 5.5 min.", "r²SCAN DFPT permittivity and Born charges with their ground state (8 atoms, 100 k-points, further k-points of its own for the field's response): 12 s on 4 vCPUs (AMD EPYC).", "phonopy, phonon spectrum and thermal properties from given force constants (8 atoms): 3 s on 4 vCPUs (AMD EPYC).", "phonopy, phonon density of states from given force constants (8 atoms): 2 s on 4 vCPUs (AMD EPYC).", "phonopy, phonon dispersion from given force constants (8 atoms): 1 s on 4 vCPUs (AMD EPYC).", "Together these used 1.9 vCPU-hours."]}}